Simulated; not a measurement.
{"formula": "Cs2Ce(AsO4)2", "space_group": "I4_1/amd", "property": "refractive index and optical absorption", "method": {"name": "r²SCAN by independent particles, moved to HSE06's gap, without excitons, local fields, phonons or spin–orbit coupling", "program": "dft", "known_error": "In our tests on 54 crystals with direct gaps over 1.2 eV, it missed the refractive index measured below the gap by 3% on average, while Abbe numbers were about a quarter too high, and absorption near the edge was often only half the measured."}, "notes": ["r²SCAN misplaces the f levels of Ce, so the transitions from or to them are unreliable.", "The onsets share the error of HSE06's gap. In our three tests on gaps that end in an empty f level, HSE06 without spin–orbit coupling lay 0 to 1.1 eV above the measured optical gap.", "Coordinates of k are in the reciprocal axes of the conventional cell.", "The remaining notes are on the crystal's structure and ground state.", "The gap in r²SCAN is typically 20 to 30% too narrow, by our tests."], "caution": "Some of these results are doubtful; see the notes after them.", "structure": {"origin_choice": 2, "cell": {"a": 7.29, "c": 18.385}, "sites": [["Cs", "8c", 0, 0, 0], ["Ce", "4b", 0, 0.25, 0.375], ["As", "8e", 0, 0.25, 0.2008], ["O", "16h", 0, 0.0638, 0.6041], ["O", "16h", 0, 0.0719, 0.2594]], "relaxed_in": "r²SCAN", "starting_structure": "a guess, made by putting other elements into another crystal's structure, and relaxing or resizing it with learned potentials"}, "values": {"refractive_index_at_long_wavelengths": 1.82, "electronic_permittivity": 3.3, "refractive_index_at_589_nm": 1.9, "refractive_index_at_589_nm_by_polarisation": {"across c": 1.88, "along c": 1.93}, "birefringence_at_long_wavelengths": 0.041, "birefringence_at_589_nm": 0.053, "abbe_number": 10, "onset_of_direct_absorption_at_1_per_μm_eV": 3.09, "onset_above_band_gap_eV": 0.03, "onset_of_direct_absorption_at_10_per_μm_eV": 3.19, "direct_absorption_at_589_nm_per_μm": 0, "efficiency_of_an_ideal_solar_cell_0.5_μm_thick_by_direct_absorption_percent": 3.7}, "ground_state": {"method": "r²SCAN", "program": "dft", "energy_above_hull_meV_per_atom": 0, "magnetic_order": "none"}, "notes_on_the_results": {"notes": ["Every transition is moved up by 1.29 eV, which makes the least direct gap 3.05 eV, as in HSE06. That is also its band gap.", "The transition across r²SCAN's least direct gap, at the zone-boundary point k = (0.5, 0, 0.5), is forbidden or nearly so: its Kane energy 2|p|²/m is under 0.01 eV. No transition at that point up to 3.0 eV higher has a mean Kane energy of 1 eV.", "The polarisations' onsets lie close together: their spread, from where one reaches 1 per μm to where all do, is 0.04 eV.", "Up to 10 eV, the mean ε₂, smoothed by 0.1 eV, has peaks of 2.7 at 3.7 eV and 2.9 at 8.9 eV.", "Sunlight (AM1.5G) offers 1.6 mA/cm² above the band gap of 3.05 eV, of which a film 500 nm thick on a mirror, with no reflection at its front, absorbs 1.5. With only the radiative loss of a perfect absorber with that gap, a film's efficiency would be 3.7%.", "Spin–orbit coupling, which is left out, narrows the least direct gap by 0.12 eV, and may move the onsets by as much."]}, "run_times": {"this_property": ["HSE06 single point with band energies (26 atoms, 32 k-points, bands at 2 k-points): 5.4 min on 16 vCPUs (Intel Xeon).", "r²SCAN single point with independent-particle optics (26 atoms, 32 k-points, 228 bands, k·p interpolation between the k-points): 3.8 min on 4 vCPUs (Intel Xeon).", "r²SCAN single point with independent-particle optics (26 atoms, 32 k-points, 1 k-point for the optics, 65 empty bands): 45 s on 4 vCPUs (Intel Xeon).", "Together these used 1.8 vCPU-hours."]}}